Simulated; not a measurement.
{"formula": "Na3ErY2S6", "space_group": "C2/m", "property": "band gap", "method": {"name": "HSE06, without phonons or spin–orbit coupling", "program": "our DFT code", "known_error": "In our tests on six semiconductors with 4f electrons in the core, HSE06's gap was narrower than the measured one, mostly an edge of absorption, by 0.35 eV on average and by up to 0.6."}, "notes": ["HSE06's band edges were sought on its k-mesh, at points where the ground state's bands lie at or near their edges, and where its own levels pointed to a narrower gap. So a place that symmetry doesn't fix is usually taken from those bands, and is only rough.", "Real 4f levels can lie within the gap, and absorb light below it.", "Coordinates of k are in the reciprocal axes of the conventional cell.", "The remaining notes are on the crystal's structure and ground state.", "Er is calculated as trivalent, with its 4f electrons held in the core, so their moment and levels are left out. Its PAW file is pslibrary's, regenerated with an added f projector that was set by agreement with VASP."], "values": {"band_gap_eV": 3.26, "gap_type": "indirect", "valence_top_at": "Γ", "conduction_bottom_at": "zone-boundary point k = (0.5, 0.5, −0.5)", "least_direct_gap_eV": 3.64, "least_direct_gap_at": "near k = (0, 0.86, 0.01)"}, "structure": {"cell": {"a": 6.86, "b": 11.884, "c": 6.998, "beta": 109.08}, "sites": [["Na", "2a", 0, 0, 0], ["Na", "4g", 0, 0.3333, 0], ["Er", "2d", 0, 0.5, 0.5], ["Y", "4h", 0, 0.1666, 0.5], ["S", "4i", 0.2452, 0, 0.7277], ["S", "8j", 0.2413, 0.3346, 0.7278]], "relaxed_in": "r²SCAN", "starting_structure": "a calculated one from the Alexandria database"}, "ground_state": {"method": "r²SCAN", "program": "our DFT code", "energy_above_hull_meV_per_atom": 0, "band_gap_eV": 2.71, "magnetic_order_without_4f_moments": "none"}, "run_times": {"this_property": ["Our DFT code, HSE06 single point with band energies (12 atoms, 36 k-points, bands at 5 k-points): 1.8 min on 16 vCPUs (Intel Xeon)."]}}